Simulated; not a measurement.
{"material": "amorphous SiO₂/largely crystalline HfO₂ with an oxide layer of 50% Sm and 50% Ti", "family": "dipole layers between amorphous silica and largely crystalline hafnia", "design": {"dopant": "Ti", "codopant": "Sm", "share": 50}, "added_cations_1e14_per_cm2": {"Sm": 3.63, "Ti": 3.63}, "method": "Learned potentials made this structure. NEP89 quenched the two films, and PET-MAD relaxed them, and then, with every mass set to 25 u, melted the middle of the stack at 5000 K, held it at 3200 K for 4.5 ps, cooled it to 1400 K in 9 ps and then to 100 K, and relaxed it. r²SCAN in our DFT code at 500 eV (PAW, Γ point, dipole correction) then relaxed it for up to 12 steps, towards 0.12 eV/Å. Atoms tagged 0 stayed where the potentials put them, and those tagged 2 moved as one body. The undoped stacks' and crystalline oxides' values were calculated beforehand in our DFT code, with the same PAW files. A threshold shift is the vacuum step of a blank, which is the same stack with a layer of HfO₂, less this stack's. The learned potential is poor for open 4f shells, so it melted Y in place of Sm, and only the DFT relaxation tells the two apart. There Sm is trivalent, with its 4f electrons held in the core, so their levels are left out of the gap.", "check_against_measurements": "This method missed its check: for six elements, differences between mean shifts were 0.32 V off, where 0.25 was allowed and predicting no change gives 0.44. That supports a large change's direction, and not its size. The other quantities are unchecked. No measured shift was compared for Sm. Measured with Ti alone, in other stacks: about +0.25 V for 1 nm of its oxide (Maeng et al., Applied Physics Letters 96, 082905, 2010).", "limits": "There is no silicon channel, gate metal or fixed charge, and the layer was put at the interface by hand. The potentials have no explicit long-range electrostatics. PET-MAD's energies favour large dipoles more than r²SCAN's do, so it probably exaggerates differences between layers. The slab's free faces can set its gap. The melt's height is fixed by an assumed volume for each oxide, which the added thickness mostly repeats.", "note": "This is one small glass. Its step scatters from glass to glass by 0.6 to 1.2 V, depending on the layer, so only the mean of many is a prediction. A state's shares are as our DFT code divides it among the atoms, and another division would give other shares.", "caution": "Some of these results are doubtful; see the notes after them.", "zero_of_the_shifts": "The blank only adds HfO₂ to HfO₂, which should shift nothing, yet its vacuum step lies 0.26 ± 0.05 V from that of the stack with no layer, for an unknown cause. So the zero of these shifts is unsure by about that much, and those from the blank were mostly more negative than the measured ones. This layer's mean shift is negative from the blank and positive from the stack with no layer, so the calculation doesn't show which way it moves a threshold.", "threshold_shift_of_all_cells_V": {"mean": -0.202, "standard_error": 0.065, "cells": 126, "mean_from_the_stack_with_no_layer": 0.062}, "r2SCAN": {"vacuum_step_hafnia_less_silica_eV": -1.846, "slab_gap_eV": 2.838, "highest_filled_state_shares": {"Si": 0.04, "O": 0.96, "Hf": 0.0, "Sm": 0.0, "Ti": 0.0}, "lowest_empty_state_shares": {"Si": 0.0, "O": 0.2, "Hf": 0.04, "Sm": 0.01, "Ti": 0.75}, "threshold_shift_V": 0.318, "largest_force_left_eV_per_angstrom": 0.082, "dopants": {"Sm": {"effective_coordination_number": 5.13, "oxygen_bond_angstrom": 2.308, "share_of_its_oxygens_on_Si": 0.24, "share_of_its_oxygens_on_Hf": 0.65}, "Ti": {"effective_coordination_number": 4.46, "oxygen_bond_angstrom": 1.878, "share_of_its_oxygens_on_Si": 0.31, "share_of_its_oxygens_on_Hf": 0.62}}, "Si_O_Si_bridges": 43, "oxygens_on_one_Si": 11, "O_O_bonds": 0}, "structure_from_the_learned_potentials": {"cell_angstrom": [10.5, 10.5, 29.0], "elements": "Si O O O O O O O O O Si O Si O O Si Si Si O O O O Si O O O O O Si O O Si O O O Si Si O O O O O O O O Si O Si O O Si Si Si O Si Si Si Si O O Si O O Si O O O Si O O Si O O O Hf Hf Hf O O Hf Hf O O O O Hf O O O Hf O O Hf O O O Hf O O Hf Hf Hf O Hf O O O O Hf O Hf O O O Hf Hf O O O O Hf O Hf O Hf O O O O Hf O O O O O O O Hf O O O O Hf Hf O O O Sm O O Sm O O Ti O O O Sm O Ti O Ti Ti Sm O O", "tags": "1011111110001011000010010010010011111100010010001011111110001100110001112112111111112222111212121212212112212222211121222121221212221121112112221111111111111111111111", "positions_angstrom": [[4.065, 4.97, 11.581], [1.604, 3.578, 8.531], [8.94, 1.627, 9.627], [8.246, 5.326, 15.866], [3.51, 5.814, 12.982], [8.48, 9.558, 9.568], [7.113, 1.498, 11.427], [2.968, 3.843, 10.989], [5.463, 9.944, 10.606], [5.848, 6.997, 8.894], [1.526, 3.075, 6.998], [8.261, 9.441, 5.267], [8.655, 1.942, 11.202], [1.726, 1.472, 6.933], [8.262, 7.856, 14.146], [8.653, 8.938, 13.005], [8.939, 3.014, 5.913], [4.393, 4.19, 6.94], [9.164, 0.213, 7.39], [5.529, 4.785, 5.882], [3.259, 0.819, 10.274], [5.599, 0.946, 6.096], [9.341, 0.075, 5.772], [9.236, 8.237, 11.672], [7.541, 5.536, 7.451], [2.897, 3.779, 6.334], [3.508, 1.433, 15.325], [0.413, 10.182, 5.51], [8.28, 0.438, 8.71], [9.456, 5.689, 12.8], [4.138, 5.215, 8.173], [7.196, 8.347, 5.899], [0.502, 4.818, 10.671], [7.305, 9.741, 12.622], [0.821, 10.258, 10.129], [1.726, 0.866, 10.82], [1.436, 9.005, 9.296], [3.284, 4.081, 14.978], [1.435, 9.415, 7.75], [3.192, 10.084, 5.862], [8.231, 4.339, 5.21], [9.632, 1.086, 12.172], [5.116, 2.912, 7.636], [6.744, 0.899, 8.425], [8.425, 6.894, 9.603], [7.1, 5.345, 5.892], [7.702, 2.66, 6.937], [7.386, 6.855, 8.395], [2.987, 8.829, 9.77], [7.171, 6.848, 5.211], [1.591, 3.742, 10.134], [4.795, 5.902, 9.491], [4.216, 7.366, 16.266], [5.457, 4.873, 10.592], [4.132, 10.018, 9.686], [9.25, 8.205, 10.079], [6.202, 0.216, 11.902], [1.708, 10.411, 6.494], [7.702, 8.119, 7.429], [9.097, 1.572, 5.121], [0.183, 0.556, 13.263], [0.915, 4.118, 13.152], [4.488, 10.1, 8.091], [6.295, 1.896, 7.234], [0.277, 7.914, 9.539], [0.919, 9.318, 16.229], [5.653, 8.899, 5.917], [4.717, 10.113, 6.482], [10.487, 3.394, 6.424], [1.051, 2.29, 10.63], [10.212, 4.472, 12.066], [3.608, 6.286, 10.521], [4.636, 5.955, 23.878], [0.922, 6.13, 20.299], [4.782, 4.326, 19.712], [6.074, 9.458, 22.352], [2.041, 5.373, 14.263], [7.576, 4.055, 18.076], [8.527, 0.484, 16.182], [8.739, 0.585, 19.935], [3.125, 7.796, 19.56], [6.054, 3.593, 15.502], [5.76, 2.523, 20.257], [6.193, 5.815, 20.262], [2.194, 5.957, 23.827], [0.824, 2.458, 22.347], [9.886, 9.457, 23.878], [4.96, 0.708, 22.061], [0.376, 6.0, 15.389], [7.166, 7.624, 19.679], [8.73, 8.942, 19.674], [10.208, 7.708, 22.064], [10.38, 0.87, 16.477], [4.961, 7.706, 22.065], [1.594, 4.383, 17.457], [10.21, 4.208, 22.062], [10.049, 4.723, 16.943], [2.194, 2.458, 23.82], [6.909, 6.85, 17.845], [8.74, 4.206, 23.455], [6.077, 2.457, 22.357], [5.321, 0.686, 19.441], [9.886, 5.957, 23.878], [10.324, 7.636, 19.493], [8.756, 6.37, 19.991], [4.96, 4.206, 22.064], [2.236, 0.705, 21.865], [7.234, 0.792, 18.728], [0.825, 5.958, 22.352], [2.194, 9.461, 23.825], [3.488, 4.205, 23.453], [7.445, 2.46, 23.834], [7.488, 4.203, 21.871], [4.229, 7.664, 17.91], [1.598, 4.308, 19.506], [8.356, 4.319, 19.894], [7.488, 0.712, 21.871], [1.024, 2.454, 20.27], [7.487, 7.707, 21.87], [4.635, 9.456, 23.876], [3.488, 0.705, 23.45], [4.987, 1.241, 17.576], [6.074, 5.956, 22.354], [8.796, 2.476, 20.336], [3.489, 7.706, 23.454], [7.444, 9.46, 23.825], [6.01, 9.335, 20.195], [2.238, 4.209, 21.866], [3.472, 10.085, 19.292], [8.739, 7.706, 23.454], [9.888, 2.456, 23.875], [10.208, 0.706, 22.06], [4.462, 8.759, 15.562], [1.921, 1.228, 17.551], [4.635, 2.454, 23.879], [0.953, 9.359, 20.253], [9.656, 2.813, 16.595], [1.642, 0.71, 19.476], [7.445, 5.958, 23.827], [5.074, 4.457, 17.796], [10.243, 0.562, 18.634], [2.237, 7.707, 21.87], [0.825, 9.457, 22.35], [8.74, 0.707, 23.455], [10.02, 6.925, 17.603], [3.276, 3.074, 19.243], [5.031, 0.693, 12.858], [7.291, 2.053, 16.817], [1.661, 7.809, 18.323], [10.105, 4.389, 18.943], [3.445, 10.296, 16.591], [4.757, 3.764, 12.751], [9.013, 3.447, 11.664], [6.589, 5.343, 16.957], [9.988, 9.646, 13.643], [1.687, 0.586, 12.461], [3.366, 5.775, 19.788], [3.432, 3.004, 16.911], [0.542, 1.317, 14.612], [5.238, 4.667, 14.285], [6.667, 5.554, 13.567], [8.281, 6.072, 14.118], [0.946, 7.563, 16.521], [3.484, 1.986, 13.326], [5.21, 6.151, 15.777], [2.673, 6.873, 15.84]]}, "structure_after_r2SCAN": {"cell_angstrom": [10.5, 10.5, 29.0], "elements": "Si O O O O O O O O O Si O Si O O Si Si Si O O O O Si O O O O O Si O O Si O O O Si Si O O O O O O O O Si O Si O O Si Si Si O Si Si Si Si O O Si O O Si O O O Si O O Si O O O Hf Hf Hf O O Hf Hf O O O O Hf O O O Hf O O Hf O O O Hf O O Hf Hf Hf O Hf O O O O Hf O Hf O O O Hf Hf O O O O Hf O Hf O Hf O O O O Hf O O O O O O O Hf O O O O Hf Hf O O O Sm O O Sm O O Ti O O O Sm O Ti O Ti Ti Sm O O", "tags": "1011111110001011000010010010010011111100010010001011111110001100110001112112111111112222111212121212212112212222211121222121221212221121112112221111111111111111111111", "positions_angstrom": [[4.001, 5.004, 11.537], [1.604, 3.578, 8.531], [8.931, 1.629, 9.623], [8.031, 5.177, 15.838], [3.428, 5.799, 12.968], [8.464, 9.558, 9.578], [7.055, 1.444, 11.393], [2.879, 3.906, 10.964], [5.404, 9.914, 10.619], [5.848, 6.997, 8.894], [1.526, 3.075, 6.998], [8.261, 9.441, 5.267], [8.584, 1.91, 11.184], [1.726, 1.472, 6.933], [8.191, 7.792, 14.154], [8.582, 8.872, 13.007], [8.939, 3.014, 5.913], [4.393, 4.19, 6.94], [9.164, 0.213, 7.39], [5.529, 4.785, 5.882], [3.206, 0.805, 10.3], [5.599, 0.946, 6.096], [9.341, 0.075, 5.772], [9.212, 8.207, 11.679], [7.541, 5.536, 7.451], [2.897, 3.779, 6.334], [3.268, 1.269, 15.232], [0.413, 10.182, 5.51], [8.28, 0.438, 8.71], [9.306, 5.667, 12.755], [4.138, 5.215, 8.173], [7.196, 8.347, 5.899], [0.37, 4.792, 10.616], [7.245, 9.677, 12.614], [0.753, 10.273, 10.054], [1.65, 0.839, 10.797], [1.401, 8.996, 9.282], [3.071, 3.973, 14.84], [1.435, 9.415, 7.75], [3.192, 10.084, 5.862], [8.231, 4.339, 5.21], [9.546, 1.058, 12.166], [5.116, 2.912, 7.636], [6.744, 0.899, 8.425], [8.411, 6.885, 9.612], [7.1, 5.345, 5.892], [7.702, 2.66, 6.937], [7.386, 6.855, 8.395], [2.945, 8.834, 9.778], [7.171, 6.848, 5.211], [1.51, 3.744, 10.124], [4.782, 5.92, 9.478], [4.038, 7.221, 16.232], [5.409, 4.879, 10.578], [4.093, 10.014, 9.68], [9.226, 8.203, 10.084], [6.158, 0.171, 11.902], [1.708, 10.411, 6.494], [7.702, 8.119, 7.429], [9.097, 1.572, 5.121], [0.087, 0.503, 13.244], [0.786, 4.109, 13.085], [4.488, 10.1, 8.091], [6.295, 1.896, 7.234], [0.253, 7.903, 9.548], [0.679, 9.129, 16.236], [5.653, 8.899, 5.917], [4.717, 10.113, 6.482], [10.487, 3.394, 6.424], [1.024, 2.289, 10.667], [10.08, 4.464, 12.015], [3.591, 6.337, 10.499], [4.176, 5.756, 23.816], [0.478, 5.889, 20.261], [4.409, 4.129, 19.645], [5.615, 9.259, 22.289], [1.904, 5.349, 14.202], [7.218, 3.807, 18.034], [8.259, 0.244, 16.038], [8.391, 0.363, 19.881], [2.932, 7.601, 19.52], [5.848, 3.515, 15.417], [5.367, 2.32, 20.198], [5.756, 5.652, 20.208], [1.735, 5.758, 23.765], [0.365, 2.258, 22.284], [9.427, 9.257, 23.816], [4.5, 0.508, 21.998], [0.168, 5.873, 15.352], [6.782, 7.411, 19.601], [8.324, 8.728, 19.606], [9.749, 7.508, 22.001], [10.072, 0.723, 16.401], [4.502, 7.507, 22.002], [1.28, 4.289, 17.43], [9.751, 4.008, 22.0], [9.774, 4.54, 16.88], [1.735, 2.258, 23.757], [6.632, 6.615, 17.776], [8.281, 4.006, 23.393], [5.618, 2.257, 22.294], [4.945, 0.479, 19.394], [9.427, 5.757, 23.816], [9.96, 7.442, 19.479], [8.369, 6.16, 19.956], [4.501, 4.006, 22.002], [1.776, 0.505, 21.802], [6.855, 0.529, 18.709], [0.366, 5.758, 22.29], [1.735, 9.261, 23.762], [3.029, 4.005, 23.39], [6.986, 2.26, 23.772], [7.029, 4.003, 21.809], [4.01, 7.478, 17.883], [1.222, 4.118, 19.482], [8.004, 4.094, 19.84], [7.028, 0.513, 21.809], [0.618, 2.255, 20.212], [7.028, 7.507, 21.808], [4.176, 9.257, 23.813], [3.029, 0.506, 23.387], [4.618, 1.042, 17.548], [5.615, 5.756, 22.292], [8.413, 2.257, 20.323], [3.03, 7.506, 23.391], [6.985, 9.261, 23.762], [5.526, 9.066, 20.125], [1.779, 4.009, 21.803], [3.061, 9.905, 19.26], [8.28, 7.507, 23.392], [9.429, 2.256, 23.813], [9.749, 0.507, 21.998], [4.38, 8.597, 15.547], [1.547, 1.087, 17.506], [4.176, 2.255, 23.816], [0.414, 9.248, 20.208], [9.36, 2.637, 16.518], [1.24, 0.524, 19.414], [6.986, 5.758, 23.764], [4.742, 4.294, 17.746], [9.84, 0.417, 18.53], [1.778, 7.507, 21.807], [0.366, 9.258, 22.288], [8.281, 0.507, 23.392], [9.746, 6.747, 17.576], [2.893, 2.895, 19.222], [5.038, 0.676, 12.903], [6.895, 1.764, 16.688], [1.392, 7.625, 18.379], [9.738, 4.163, 18.865], [3.059, 10.073, 16.487], [4.691, 3.778, 12.664], [8.897, 3.419, 11.65], [6.336, 5.1, 16.898], [9.903, 9.598, 13.649], [1.568, 0.49, 12.424], [2.981, 5.581, 19.762], [3.088, 2.855, 16.832], [0.413, 1.257, 14.607], [5.106, 4.652, 14.203], [6.546, 5.56, 13.546], [8.167, 6.01, 14.124], [0.696, 7.377, 16.551], [3.364, 1.974, 13.217], [4.972, 5.984, 15.739], [2.473, 6.786, 15.812]]}, "notes_on_the_results": {"known_limit": "Where our DFT code holds a lanthanide's 4f shell in the core, it uses pslibrary's PAW files with an added f projector. That projector was set by agreement with VASP, so a repeat in VASP isn't wholly independent. "}, "run_times": ["melt and quench of 2 cells with the learned potential PET-MAD, 64 runs (166 atoms): 2,433 to 7,972 s each on 4 vCPUs (AMD EPYC, Intel Xeon).", "r²SCAN relaxation in our DFT code, 128 runs (166 atoms): 126 to 1,040 s each on 16 vCPUs (AMD EPYC, Intel Xeon).", "HSE06 single point in our DFT code, 4 runs (166 atoms): 474 to 921 s each on 16 vCPUs (AMD EPYC)."]}